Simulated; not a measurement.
{"formula": "K3ZnCl5", "space_group": "I4/mcm", "property": "spin–orbit splittings at the band edges", "method": {"name": "r²SCAN with spin–orbit coupling", "program": "dft", "known_error": "In our tests on 11 semiconductors with no atom heavier than tellurium, r²SCAN's split-off energies were typically 5% under the measured ones (in Carrier and Wei, arXiv:cond-mat/0403409), while its gaps are usually too narrow, and its spin splittings have had only one test against measurement (Sakano et al., arXiv:1205.3005)."}, "notes": ["The bands, and so the gap, were made self-consistent with spin–orbit coupling, with no atom moved.", "The crystal has an inversion, which with time reversal keeps every level twofold, so no band's spins are split.", "Coordinates of k are in the reciprocal axes of the conventional cell.", "The remaining notes are on the crystal's structure and ground state.", "The gap of a halide in r²SCAN+rVV10 is typically 25 to 35% too narrow, by our tests."], "structure": {"cell": {"a": 8.308, "c": 13.858}, "sites": [["K", "4a", 0, 0, 0.25], ["K", "8h", 0.1583, 0.6583, 0], ["Zn", "4b", 0, 0.5, 0.25], ["Cl", "4c", 0, 0, 0], ["Cl", "16l", 0.1507, 0.6507, 0.3501]], "relaxed_in": "r²SCAN+rVV10", "starting_structure": "a calculated one from the Alexandria database"}, "values": {"r²SCAN_gap_without_the_coupling_eV": 4.97, "r²SCAN_gap_with_the_coupling_eV": 4.96, "valence_top_at": "zone-boundary point k = (0, 0, 1)", "conduction_bottom_at": "Γ", "valence_spin_splitting_meV": 0, "valence_spin_splitting_coefficient_α_eV_Å": 0, "conduction_spin_splitting_meV": 0, "conduction_spin_splitting_coefficient_α_eV_Å": 0}, "ground_state": {"method": "r²SCAN+rVV10", "program": "dft", "energy_above_hull_meV_per_atom": 0, "magnetic_order": "none"}, "notes_on_the_results": {"notes": ["Without the coupling, neither edge is a threefold level that lies clear of the other bands, so no split-off energy is given."]}, "run_times": {"this_property": ["r²SCAN single point, 2 runs (18 atoms): 12 s (3×3×3 k-mesh) and 26 s (5×5×5 k-mesh) on 4 vCPUs (Intel Xeon).", "r²SCAN single point with band energies (18 atoms, 3×3×3 k-mesh, bands at 37 k-points): 9 s on 16 vCPUs (Intel Xeon).", "r²SCAN single point with band energies, 2 runs (18 atoms, 3×3×3 k-mesh): 10 s (bands at 12 k-points) and 10 s (bands at 6 k-points) on 4 vCPUs (Intel Xeon).", "r²SCAN+SOC single point with band energies (18 atoms, 3×3×3 k-mesh, with a search for the band edges over many further k-points): 17 s on 16 vCPUs (Intel Xeon).", "Together these used 11 vCPU-minutes."]}}